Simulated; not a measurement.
{"formula": "CaF2", "space_group": "Fm-3m", "property": "dielectric response", "method": {"name": "r²SCAN perturbation theory, at 0 K", "program": "dft", "known_error": "In our tests against measurements, in r²SCAN, electronic permittivities of main-group and closed-shell compounds were typically 4% too high (65 crystals), and static ones under 20 were 4% off (85, mostly measured at room temperature)."}, "notes": ["The indices and the reflectance, at normal incidence, hold well below the gap and above the vibrations, and the polarisability is by Clausius and Mossotti's relation.", "The listed frequencies are harmonic, at Γ and transverse, with each degenerate set given once. Stability away from Γ wasn't calculated.", "The remaining notes are on the crystal's structure and ground state.", "The gap of a halide in r²SCAN is typically 25 to 35% too narrow, by our tests."], "caution": "The crystal's structure or ground state is in some doubt; see the notes after the results.", "structure": {"cell": {"a": 5.439}, "sites": [["Ca", "4a", 0, 0, 0], ["F", "8c", 0.25, 0.25, 0.25]], "relaxed_in": "r²SCAN", "starting_structure": "a calculated one from the Open Quantum Materials Database"}, "values": {"static_permittivity": 7.21, "electronic_permittivity": 2.19, "ionic_permittivity": 5.02, "refractive_index": 1.48, "principal_refractive_indices": [1.48, 1.48, 1.48], "birefringence": 0.0, "reflectance_below_the_gap": 0.038, "electronic_polarisability_Å3_per_formula_unit": 2.73, "static_permittivity_tensor": [[7.21, 0, 0], [0, 7.21, 0], [0, 0, 7.21]], "electronic_permittivity_tensor": [[2.19, 0, 0], [0, 2.19, 0], [0, 0, 2.19]], "born_charges_e": [{"site": "Ca", "mean": 2.34}, {"site": "F", "mean": -1.17}], "infrared_active_frequencies_cm-1": [262], "permittivity_that_each_adds": [5.02], "other_optical_frequencies_cm-1": [328], "highest_polar_longitudinal_frequency_cm-1": 475}, "measured": ["The measured static permittivity is 6.8, at 300 K, by the method of substitution, on single crystals (Andeen et al., Journal of Applied Physics, 1971).", "The measured electronic permittivity is 2.05, at 300 K, by infrared reflectivity, on a single crystal (Aleshchenko et al., arXiv:2012.01962, 2020).", "The measured refractive index is 1.429, for light of 1 μm, at 295 K, by minimum-deviation refractometry, on a single crystal (Leviton et al., arXiv:0805.0096, 2008).", "A static permittivity can change greatly with temperature where a phonon is soft.", "An index that is measured with visible or near-infrared light lies above its long-wavelength limit, and the more so the nearer the light is to the gap.", "Measured: electronic permittivity 2.06 (fluorite, at optical frequencies).", "Measured: electronic permittivity 2.05 (fluorite, 300 K, FT-IR reflectivity and transmittance with Lorentz fit).", "Measured: electronic permittivity 2.06 (fluorite, above 10^12 Hz).", "Measured: highest zone-centre phonon 323 cm⁻¹ (fluorite, single crystal, 300 K, Raman spectroscopy).", "Measured: refractive index 1.44 (fluorite, mean visible light, rounded).", "Measured: refractive index 1.41 (3-5 um infrared band).", "Measured: refractive index 1.434 (at 589 nm).", "Measured on CaF2 (Fm-3m): size of the birefringence 0.0025 (evaporated film, from columnar microstructure, optic axis normal to film).", "Measured: static permittivity 6.76 (at 0.1 MHz).", "Measured: static permittivity 6.64 (303 K).", "Measured: static permittivity 6.7 (fluorite, at 640 kHz).", "Measured: zone-centre LO phonon 474 cm⁻¹ (fluorite, 100 K).", "Measured: zone-centre LO phonon 468 cm⁻¹ (fluorite, 200 K).", "Measured: zone-centre LO phonon 460 cm⁻¹."], "ground_state": {"method": "r²SCAN", "program": "dft", "energy_above_hull_meV_per_atom": 0, "magnetic_order": "none"}, "notes_on_the_results": {"notes": ["The ions' part of the static permittivity comes from the vibration at 262 cm⁻¹, whose kinetic energy is 51% F and 49% Ca.", "The lowest optical vibration's kinetic energy is 51% F and 49% Ca, and the highest one's 100% F.", "The structure's symmetry forbids piezoelectricity.", "The remaining notes are on the crystal's structure and ground state.", "The crystal's relaxation began in space group Immm with 3 atoms in the primitive cell, and ended within 0.03 Å of the higher symmetry of space group Fm-3m.", "Only estimates put some other structures of this formula higher, so one may still be lower. They rest partly on a stored DFT result in the DFT code's r²SCAN+rVV10, shifted by a fit to the scale of the DFT code's r²SCAN, and partly on a structure that a learned potential relaxed, and DFT didn't."]}, "run_times": {"this_property": ["r²SCAN DFPT Γ-point phonons, permittivity and Born charges with their ground state (3 atoms, 6×6×6 k-mesh, further k-points of its own for the field's response): 18 s on 4 vCPUs (Intel Xeon)."]}}